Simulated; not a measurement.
{"formula": "Mn3O2(BO3)", "space_group": "P2/m", "property": "electric field gradients and quadrupole couplings", "method": {"name": "r²SCAN+U (U = 1.7 eV on Mn)", "program": "dft", "known_error": "In our tests on 74 crystals, none a known magnet or with a U, 83 quadrupole couplings lay typically 10% from the measured ones, but small ones can be far off, and in four salts with nearly degenerate d orbitals Fe's Mössbauer splittings were mostly 1.6 to 3 times too large."}, "notes": ["The gradients are for atoms at rest. Vzz is the tensor's principal value of largest size. A coupling is the size of eQVzz/h, for the isotope's tabulated quadrupole moment Q (Stone, IAEA, INDC(NDS)-0833, 2021). A site's number counts its element's sites in the structure's order.", "The gradients are those of the magnetic state, whose order, uneven filling of the orbitals or slight distortion can give a site a gradient or an asymmetry that the structure's symmetry forbids. Where it makes a site's atoms differ, the largest is given. An NQR line leaves out the hyperfine field of that order, which would split it.", "The remaining notes are on the crystal's structure and ground state.", "In our tests on oxides of divalent Mn or Ni, the gap in r²SCAN with a U was mostly too narrow, by up to 1.8 eV.", "r²SCAN+U can choose the wrong magnetic order, or give one to a crystal that really has none."], "caution": "Some of these results are doubtful; see the notes after them.", "values": {"sites": {"Mn1": {"Vzz_1e21_V_per_m2": 2.17, "asymmetry": 0.98, "isotope": "55Mn", "quadrupole_coupling_size_MHz": 17.3, "highest_NQR_line_MHz": 4.61}, "Mn2": {"Vzz_1e21_V_per_m2": 4.51, "asymmetry": 0.0, "isotope": "55Mn", "quadrupole_coupling_size_MHz": 36.0, "highest_NQR_line_MHz": 10.8}, "Mn3": {"Vzz_1e21_V_per_m2": 4.4, "asymmetry": 0.8, "isotope": "55Mn", "quadrupole_coupling_size_MHz": 35.1, "highest_NQR_line_MHz": 9.59}, "Mn4": {"Vzz_1e21_V_per_m2": -2.72, "asymmetry": 0.44, "isotope": "55Mn", "quadrupole_coupling_size_MHz": 21.7, "highest_NQR_line_MHz": 6.28}, "Mn5": {"Vzz_1e21_V_per_m2": -3.4, "asymmetry": 0.75, "isotope": "55Mn", "quadrupole_coupling_size_MHz": 27.2, "highest_NQR_line_MHz": 7.49}, "B": {"Vzz_1e21_V_per_m2": 2.63, "asymmetry": 0.07, "Vzz_axis": "along b", "isotope": "11B", "quadrupole_coupling_size_MHz": 2.58, "highest_NQR_line_MHz": 1.29}, "O1": {"Vzz_1e21_V_per_m2": 5.72, "asymmetry": 0.32, "isotope": "17O", "quadrupole_coupling_size_MHz": 3.54, "highest_NQR_line_MHz": 1.04}, "O2": {"Vzz_1e21_V_per_m2": 5.88, "asymmetry": 0.78, "isotope": "17O", "quadrupole_coupling_size_MHz": 3.64, "highest_NQR_line_MHz": 0.998}, "O3": {"Vzz_1e21_V_per_m2": 6.0, "asymmetry": 0.6, "isotope": "17O", "quadrupole_coupling_size_MHz": 3.72, "highest_NQR_line_MHz": 1.05}, "O4": {"Vzz_1e21_V_per_m2": -3.32, "asymmetry": 0.76, "isotope": "17O", "quadrupole_coupling_size_MHz": 2.06, "highest_NQR_line_MHz": 0.566}, "O5": {"Vzz_1e21_V_per_m2": -6.33, "asymmetry": 0.51, "isotope": "17O", "quadrupole_coupling_size_MHz": 3.92, "highest_NQR_line_MHz": 1.12}}}, "structure": {"cell": {"a": 5.571, "b": 3.028, "c": 11.077, "beta": 96.07}, "sites": [["Mn", "1a", 0, 0, 0], ["Mn", "1c", 0, 0, 0.5], ["Mn", "1d", 0.5, 0, 0], ["Mn", "1h", 0.5, 0.5, 0.5], ["Mn", "2n", 0.2118, 0.5, 0.769], ["B", "2m", 0.2946, 0, 0.259], ["O", "2m", 0.0668, 0, 0.1935], ["O", "2m", 0.3125, 0, 0.3835], ["O", "2m", 0.4991, 0, 0.8006], ["O", "2n", 0.1699, 0.5, 0.5842], ["O", "2n", 0.2589, 0.5, 0.9744]], "relaxed_in": "r²SCAN+U (U = 1.7 eV on Mn)", "starting_structure": "a guess, made by putting other elements into another crystal's structure, and relaxing or resizing it with learned potentials"}, "ground_state": {"method": "r²SCAN+U", "program": "dft", "energy_above_hull_meV_per_atom": 1, "magnetic_order": "antiferromagnetic"}, "notes_on_the_results": {"notes": ["Among the atoms of B, Vzz lies along 2 different directions.", "By Löwdin's projections, B's p orbital along the axis of Vzz holds 0.54 electrons, and the two across it 0.64 each on average. These counts move charge from anions to cations, so they compare only between sites with like neighbours, and to about 0.03 electron. In our tests an imbalance of under 0.2 electron followed the gradient poorly.", "Where the asymmetry is near 1, Vzz's sign and axis say little.", "The remaining notes are on the crystal's structure and ground state.", "In its magnetic order, a distortion shifts atoms by up to 0.06 Å, which is averaged out in the structure that is given.", "The electrons with a U may settle in several states, and this is the lowest that a search found in this cell."]}, "run_times": {"this_property": ["r²SCAN+U single point with electric field gradients (36 atoms, 108 k-points, spin-polarised): 2.3 min on 16 vCPUs (Intel Xeon).", "r²SCAN+U single point (36 atoms, 108 k-points, spin-polarised): 2.7 min on 16 vCPUs (Intel Xeon).", "Together these used 80 vCPU-minutes."]}}